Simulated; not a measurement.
{"formula": "Zr5ZnSb3", "space_group": "P6_3/mcm", "property": "Bader charges", "method": {"name": "r²SCAN, with Bader's analysis of the density", "program": "our DFT code", "known_error": "In our tests on over 100 crystals, our DFT code's and VASP's mean charges of an element differed by 0.01 e in the median, and by about 0.3 e at most, in perchlorates, where our DFT code's match a calculation with all the electrons."}, "notes": ["Sites are numbered by element in the order of the structure's list, and are given only where an element's atoms differ by 0.05 e or more.", "A Bader charge is not an oxidation state: in a salt it's usually smaller, and in an alloy it also counts how the atoms share the space.", "Our own script averages the atoms' charges, and gives any maximum of the density on a bond between two like atoms of a non-metal or metalloid to those atoms.", "Electrons between the atoms, as in an electride, count as an atom's unless the density has a maximum there.", "The values leave out spin–orbit coupling."], "values": {"mean_charges_e": {"Zr": 1.15, "Zn": -1.06, "Sb": -1.56}, "charges_of_unlike_sites_e": {"Zr1": 0.95, "Zr2": 1.28}, "mean_basin_volumes_Å3": {"Zr": 16.4, "Zn": 19.1, "Sb": 29.2}}, "structure": {"cell": {"a": 8.635, "c": 5.847}, "sites": [["Zr", "4d", "1/3", "2/3", 0], ["Zr", "6g", 0.2677, 0, 0.25], ["Zn", "2b", 0, 0, 0], ["Sb", "6g", 0.6148, 0, 0.25]], "relaxed_in": "r²SCAN", "starting_structure": "a calculated one from the Materials Project"}, "ground_state": {"method": "r²SCAN", "program": "our DFT code", "energy_above_hull_meV_per_atom": 0, "magnetic_order": "none"}, "run_times": {"this_property": ["Our DFT code, r²SCAN single point with Bader charges (18 atoms, 324 k-points): 21 s on 16 vCPUs (AMD EPYC)."]}}